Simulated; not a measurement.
{"formula": "SmCrO4", "space_group": "I4_122", "property": "Bader charges", "method": {"name": "r²SCAN+U (U = 1 eV on Cr), with Bader's analysis of the density", "program": "our DFT code", "known_error": "In our tests on ten compounds of lanthanides with 4f in the core, our DFT code's charge on the lanthanide was 0.03 to 0.08 e higher than VASP's, and no other element's differed by more."}, "notes": ["A Bader charge is not an oxidation state: in a salt it's usually smaller, and in an alloy it also counts how the atoms share the space.", "Our own script averages the atoms' charges, and gives any maximum of the density on a bond between two like atoms of a non-metal or metalloid to those atoms.", "The remaining notes are on the crystal's structure and ground state.", "Sm is calculated as trivalent, with its 4f electrons held in the core, so their moment and levels are left out. Its PAW file is pslibrary's, regenerated with an added f projector that was set by agreement with VASP.", "Sm's empty 4f level may really lie below the conduction band, and narrow the gap.", "r²SCAN+U can choose the wrong magnetic order, or give one to a crystal that really has none.", "With a U, an order of the d orbitals can distort a crystal far more than it really does."], "values": {"mean_charges_e": {"Sm": 2.28, "Cr": 2.11, "O": -1.1}, "mean_basin_volumes_Å3": {"Sm": 14.7, "Cr": 7.7, "O": 15.2}}, "structure": {"cell": {"a": 7.25, "c": 6.336}, "sites": [["Sm", "4a", 0, 0, 0], ["Cr", "4b", 0, 0, 0.5], ["O", "16g", 0.0052, 0.1799, 0.3291]], "relaxed_in": "r²SCAN+U (U = 1 eV on Cr)", "starting_structure": "a measured one from the Crystallography Open Database"}, "ground_state": {"method": "r²SCAN+U", "program": "our DFT code", "energy_above_hull_meV_per_atom": 0, "magnetic_order_without_4f_moments": "ferromagnetic"}, "notes_on_the_results": {"notes": ["The remaining notes are on the crystal's structure and ground state.", "The crystal's structure is within 0.1 Å of space group I4_1/amd.", "The crystal's relaxation began in space group I4_1/amd with 12 atoms in the primitive cell, and didn't keep that symmetry.", "In our tests on oxides of tetravalent or pentavalent Cr, so narrow a gap in r²SCAN with a U was typically a quarter of HSE06's. So it may be several times too narrow, though the only one that we could set against measurement was too wide."]}, "run_times": {"this_property": ["Our DFT code, r²SCAN+U single point with Bader charges (12 atoms, 256 k-points, spin-polarised): 75 s on 4 vCPUs (AMD EPYC)."]}}